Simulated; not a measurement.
{"formula": "Cs4CaCl6", "space_group": "R-3c", "property": "spin–orbit splittings at the band edges", "method": {"name": "r²SCAN with spin–orbit coupling", "program": "dft", "known_error": "In our tests on 11 semiconductors with no atom heavier than tellurium, r²SCAN's split-off energies were typically 5% under the measured ones (in Carrier and Wei, arXiv:cond-mat/0403409), while its gaps are usually too narrow, and its spin splittings have had only one test against measurement (Sakano et al., arXiv:1205.3005)."}, "notes": ["The bands, and so the gap, were made self-consistent with spin–orbit coupling, with no atom moved.", "The crystal has an inversion, which with time reversal keeps every level twofold, so no band's spins are split.", "The remaining notes are on the crystal's structure and ground state.", "The gap of a halide in r²SCAN+rVV10 is typically 25 to 35% too narrow, by our tests."], "values": {"r²SCAN_gap_without_the_coupling_eV": 5.7, "r²SCAN_gap_with_the_coupling_eV": 5.65, "valence_top_at": "Γ", "conduction_bottom_at": "Γ", "valence_spin_splitting_meV": 0, "valence_spin_splitting_coefficient_α_eV_Å": 0, "conduction_spin_splitting_meV": 0, "conduction_spin_splitting_coefficient_α_eV_Å": 0}, "structure": {"cell": {"a": 12.896, "c": 16.521}, "sites": [["Cs", "6a", 0, 0, 0.25], ["Cs", "18e", 0.3671, 0, 0.25], ["Ca", "6b", 0, 0, 0], ["Cl", "36f", 0.0231, 0.1839, 0.4037]], "relaxed_in": "r²SCAN+rVV10", "starting_structure": "a calculated one from the Alexandria database"}, "ground_state": {"method": "r²SCAN+rVV10", "program": "dft", "energy_above_hull_meV_per_atom": 10, "magnetic_order": "none"}, "notes_on_the_results": {"notes": ["Without the coupling, neither edge is a threefold level that lies clear of the other bands, so no split-off energy is given."]}, "run_times": {"this_property": ["r²SCAN single point, 2 runs (22 atoms): 21 s (3×3×3 k-mesh) and 39 s (54 k-points) on 4 vCPUs (Intel Xeon).", "r²SCAN single point with band energies (22 atoms, 3×3×3 k-mesh, bands at 24 k-points): 17 s on 16 vCPUs (Intel Xeon).", "r²SCAN single point with band energies (22 atoms, 3×3×3 k-mesh, bands at 3 k-points): 26 s on 4 vCPUs (Intel Xeon).", "r²SCAN+SOC single point with band energies (22 atoms, 3×3×3 k-mesh, with a search for the band edges over many further k-points): 45 s on 16 vCPUs (Intel Xeon).", "Together these used 22 vCPU-minutes."]}}